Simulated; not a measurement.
{"material": "amorphous Ca₀.₇Nb₀.₃O₁.₄₅ on InGaP₂", "family": "amorphous insulators on silicon, germanium and other cubic channels", "design": {"channel": "InGaP2", "host": "Ca", "guest": "Nb", "share": 0.3, "nitrogen": 0}, "what": "one periodic stack of amorphous Ca₀.₇Nb₀.₃O₁.₄₅ and InGaP₂(001), with two interfaces", "formula": "Ca38Ga24In24Nb16O90P40", "method": "A stack is periodic, with two abrupt interfaces on InGaP₂(001), and has no native oxide, interlayer, hydrogen or fixed charge. Both of the channel's faces end in Ga and In. The insulator has just enough extra anions to take the electrons of the faces' cut bonds. The channel is an unstrained, ordered cell of eight atoms, and not a random alloy. The insulator was melted and quenched between the faces by the learned potential PET-MAD, with every mass set to 25 u, under restraints that keep the channel whole, its back bonds free of anions, the anions apart and the film unpolarised. Then r²SCAN relaxed it for up to about eight steps at one k-point, with the channel's inner planes held, and lined up the two sides by the potentials at their atoms. The insulator's edges are medians over 6 cells of the glass alone, which PET-MAD quenched and r²SCAN relaxed. They are from PBE0 with 1/ε∞ of exact exchange, in one snapshot of PET-MAD's zero-point and 300 K vibrations. The channel's edges are HSE06's at r²SCAN's lattice, with the valence edge raised as spin–orbit coupling raises r²SCAN's. The code is our DFT code, but for the channel's lattice and spin–orbit shift and the glass's ε∞, which are VASP's.", "check_against_measurements": {"summary": "This method failed its check, against internal photoemission from one group on 12 channels and photoemission from seven groups on silicon. Between channels, a change in the insulator's conduction edge over the channel's valence edge was 0.68 eV off (root mean square), where 0.5 was allowed and predicting no change gives 0.70. A change of insulator was 0.69 eV off for electrons, against 0.64, and 0.87 for holes, against 0.92. Without silica, both were about twice as far off as predicting no change. Against internal photoemission, the conduction edges of insulators other than silica lay 0.5 eV too low on silicon, on average, and 0.5 eV too high on germanium. Barriers for holes were 0.7 eV too high on average, and Al₂O₃'s and HfO₂'s on silicon 0.9 to 2.3 eV too high. Nine of the alloy channels weren't compared, SiGe among them. The channel's gap, which the barrier for electrons subtracts, is unchecked, as are the density, the permittivity and the bonds.", "properties": {}}, "caveats": ["The potential feels no long-range field, and it sets where the ions near the interface end up, and so the interface's dipole. Melting eight pairs again in r²SCAN moved their mean barriers by up to 0.7 eV, and the standard errors leave that out.", "A stack has a gap if r²SCAN gives it over 0.3 eV at its one k-point. The others are averaged in, and the mean is unsound if they are the majority.", "By our own rule, a cell is partly crystallised if its cations' strongest Bragg peak is over half a perfect crystal's. Glassy ones have 0.15 to 0.4 of it, and some lie between.", "The hybrid's gaps of these glasses can miss those of real films by about 2 eV either way. Silica's is 9.9 eV against a measured 8.9 (Afanas'ev and Stesmans, 2000)."], "this_stack": {"electron_barrier_ev": 1.419, "hole_barrier_ev": 2.744, "r2scan_gap_at_one_k_point_ev": 2.118}, "mean_of_all_stacks": {"electron_barrier_ev": 1.477, "hole_barrier_ev": 2.686, "percent_with_a_gap": 100.0}, "partly_crystallised": false, "strongest_bragg_peak_of_the_cations": 0.338, "mean_atom_of_the_channel_faces": {"bonds_to_insulator_anions": 2.062, "bonds_to_insulator_cations": 0.0, "bonds_along_the_face": 0.0, "share_with_under_four_bonds": 0.0}, "largest_force_left_ev_angstrom": 0.184, "quench_ps": 13.8, "structure_from_learned_potential": {"lattice_angstrom": [[11.355, 0.0, 0.0], [0.0, 11.355, 0.0], [0.0, 0.0, 35.514]], "sites_fractional": [["Ga", 0.0346, 0.041, 0.4015], ["In", 0.2648, 0.2644, 0.4017], ["Ga", 0.0106, 0.5206, 0.3978], ["In", 0.2882, 0.8067, 0.405], ["Ga", 0.5129, 0.0172, 0.3905], ["In", 0.7374, 0.239, 0.3975], ["Ga", 0.5029, 0.5172, 0.3964], ["In", 0.7206, 0.7309, 0.4031], ["P", 0.1247, 0.3865, 0.3609], ["P", 0.3867, 0.1404, 0.3569], ["P", 0.1196, 0.8844, 0.3636], ["P", 0.3846, 0.6487, 0.3615], ["P", 0.6145, 0.3785, 0.3594], ["P", 0.896, 0.1356, 0.3601], ["P", 0.6214, 0.8744, 0.3571], ["P", 0.8807, 0.6358, 0.3614], ["Ga", 0.0071, 0.2592, 0.32], ["In", 0.2522, 0.0042, 0.3198], ["Ga", 0.0023, 0.7561, 0.3213], ["In", 0.2578, 0.5111, 0.3207], ["Ga", 0.5044, 0.2562, 0.3181], ["In", 0.7591, 0.0049, 0.3201], ["Ga", 0.5035, 0.7559, 0.3185], ["In", 0.754, 0.5034, 0.3202], ["P", 0.1144, 0.125, 0.2798], ["P", 0.3856, 0.375, 0.2798], ["P", 0.1144, 0.625, 0.2798], ["P", 0.3856, 0.875, 0.2798], ["P", 0.6144, 0.125, 0.2798], ["P", 0.8856, 0.375, 0.2798], ["P", 0.6144, 0.625, 0.2798], ["P", 0.8856, 0.875, 0.2798], ["Ga", 0.0, 0.0, 0.2398], ["In", 0.25, 0.25, 0.2398], ["Ga", 0.0, 0.5, 0.2398], ["In", 0.25, 0.75, 0.2398], ["Ga", 0.5, 0.0, 0.2398], ["In", 0.75, 0.25, 0.2398], ["Ga", 0.5, 0.5, 0.2398], ["In", 0.75, 0.75, 0.2398], ["P", 0.1144, 0.375, 0.1998], ["P", 0.3856, 0.125, 0.1998], ["P", 0.1144, 0.875, 0.1998], ["P", 0.3856, 0.625, 0.1998], ["P", 0.6144, 0.375, 0.1998], ["P", 0.8856, 0.125, 0.1998], ["P", 0.6144, 0.875, 0.1998], ["P", 0.8856, 0.625, 0.1998], ["Ga", 0.0, 0.25, 0.1599], ["In", 0.25, 0.0, 0.1599], ["Ga", 0.0, 0.75, 0.1599], ["In", 0.25, 0.5, 0.1599], ["Ga", 0.5, 0.25, 0.1599], ["In", 0.75, 0.0, 0.1599], ["Ga", 0.5, 0.75, 0.1599], ["In", 0.75, 0.5, 0.1599], ["P", 0.1144, 0.125, 0.1199], ["P", 0.3856, 0.375, 0.1199], ["P", 0.1144, 0.625, 0.1199], ["P", 0.3856, 0.875, 0.1199], ["P", 0.6144, 0.125, 0.1199], ["P", 0.8856, 0.375, 0.1199], ["P", 0.6144, 0.625, 0.1199], ["P", 0.8856, 0.875, 0.1199], ["Ga", 0.0051, 0.995, 0.0805], ["In", 0.2527, 0.248, 0.0801], ["Ga", 0.9977, 0.4996, 0.079], ["In", 0.258, 0.7428, 0.0792], ["Ga", 0.5088, 0.9971, 0.0788], ["In", 0.7513, 0.2471, 0.078], ["Ga", 0.4975, 0.5016, 0.0797], ["In", 0.7547, 0.7458, 0.0789], ["P", 0.1156, 0.3749, 0.0416], ["P", 0.3914, 0.1243, 0.0401], ["P", 0.125, 0.8726, 0.0407], ["P", 0.3782, 0.6106, 0.0375], ["P", 0.6169, 0.3845, 0.0394], ["P", 0.8885, 0.1095, 0.0391], ["P", 0.6298, 0.8761, 0.037], ["P", 0.8861, 0.6212, 0.0354], ["Ga", 0.0261, 0.2258, 0.0058], ["In", 0.2517, 0.0052, 0.0004], ["Ga", 0.0223, 0.7413, 0.9994], ["In", 0.2248, 0.4896, 0.9914], ["Ga", 0.4762, 0.2808, 0.0028], ["In", 0.8092, 0.9494, 0.9935], ["Ga", 0.5076, 0.7368, 0.0049], ["In", 0.7255, 0.5267, 0.9937], ["O", 0.2833, 0.984, 0.9422], ["O", 0.3919, 0.4317, 0.4235], ["Nb", 0.281, 0.9418, 0.5928], ["O", 0.6503, 0.8065, 0.6233], ["O", 0.3605, 0.786, 0.6192], ["O", 0.7215, 0.8272, 0.4511], ["Ca", 0.6165, 0.5067, 0.8179], ["Ca", 0.4811, 0.7579, 0.561], ["Ca", 0.7828, 0.9593, 0.619], ["O", 0.1795, 0.7897, 0.9075], ["O", 0.4245, 0.2028, 0.6271], ["O", 0.5249, 0.4136, 0.4927], ["O", 0.6449, 0.6141, 0.5653], ["Ca", 0.6352, 0.5948, 0.4898], ["Nb", 0.8623, 0.7861, 0.8701], ["O", 0.619, 0.1974, 0.7474], ["O", 0.2581, 0.5062, 0.4884], ["Ca", 0.272, 0.2356, 0.9367], ["O", 0.6084, 0.6538, 0.9732], ["Ca", 0.2461, 0.8754, 0.7159], ["O", 0.6269, 0.4565, 0.7073], ["O", 0.5744, 0.0945, 0.8896], ["Ca", 0.7865, 0.4578, 0.8865], ["O", 0.8895, 0.9666, 0.6733], ["O", 0.4261, 0.8404, 0.9737], ["Ca", 0.5193, 0.4648, 0.5842], ["O", 0.8799, 0.7642, 0.8188], ["O", 0.9028, 0.65, 0.8956], ["Nb", 0.9998, 0.3091, 0.7038], ["O", 0.3191, 0.3137, 0.5276], ["Nb", 0.9487, 0.8654, 0.716], ["O", 0.4641, 0.0449, 0.5034], ["O", 0.4075, 0.3064, 0.8907], ["O", 0.0015, 0.4211, 0.877], ["Nb", 0.0087, 0.3022, 0.9156], ["O", 0.8643, 0.7944, 0.5839], ["Ca", 0.0945, 0.5928, 0.913], ["O", 0.4114, 0.7337, 0.7228], ["Ca", 0.1869, 0.4653, 0.5512], ["O", 0.4453, 0.1319, 0.8228], ["Nb", 0.3342, 0.8053, 0.9259], ["O", 0.4468, 0.5501, 0.6356], ["Ca", 0.0311, 0.807, 0.4588], ["O", 0.1397, 0.6193, 0.6013], ["Ca", 0.4629, 0.0691, 0.7637], ["O", 0.8138, 0.457, 0.8041], ["Nb", 0.9914, 0.5388, 0.4822], ["O", 0.0297, 0.4049, 0.5105], ["O", 0.6224, 0.8767, 0.5355], ["Nb", 0.5888, 0.1894, 0.6165], ["Ca", 0.7375, 0.0679, 0.7096], ["O", 0.1148, 0.9305, 0.5975], ["O", 0.3546, 0.58, 0.5682], ["O", 0.9664, 0.4257, 0.4374], ["O", 0.9647, 0.9873, 0.4445], ["O", 0.1005, 0.1883, 0.6856], ["Ca", 0.0613, 0.7649, 0.5671], ["O", 0.8252, 0.9294, 0.7457], ["Nb", 0.5465, 0.3449, 0.7348], ["Ca", 0.1179, 0.1251, 0.7595], ["Ca", 0.5379, 0.8654, 0.4719], ["O", 0.8489, 0.2536, 0.8996], ["Ca", 0.7728, 0.4282, 0.666], ["O", 0.4101, 0.3292, 0.7069], ["O", 0.6177, 0.1021, 0.4196], ["O", 0.7044, 0.4327, 0.9448], ["Ca", 0.7416, 0.2409, 0.9576], ["O", 0.922, 0.7035, 0.7191], ["Nb", 0.3694, 0.394, 0.4776], ["Ca", 0.7782, 0.017, 0.4563], ["Ca", 0.2937, 0.0406, 0.4673], ["O", 0.0983, 0.175, 0.9023], ["Ca", 0.4968, 0.9146, 0.6513], ["Ca", 0.9795, 0.2571, 0.4651], ["Nb", 0.3041, 0.6287, 0.6197], ["O", 0.4784, 0.8831, 0.7884], ["O", 0.7898, 0.2314, 0.4521], ["O", 0.4501, 0.8592, 0.8931], ["Ca", 0.0809, 0.0087, 0.6526], ["O", 0.9486, 0.8544, 0.9688], ["O", 0.0554, 0.6297, 0.4343], ["Ca", 0.8997, 0.9742, 0.8033], ["O", 0.2428, 0.6025, 0.6694], ["Ca", 0.8318, 0.6347, 0.7727], ["Ca", 0.7525, 0.2187, 0.8002], ["Ca", 0.5634, 0.943, 0.8448], ["Nb", 0.5109, 0.2181, 0.8617], ["O", 0.98, 0.4442, 0.676], ["Ca", 0.4992, 0.4579, 0.9274], ["O", 0.0648, 0.9318, 0.7496], ["O", 0.6877, 0.094, 0.5838], ["O", 0.6309, 0.079, 0.6545], ["O", 0.4613, 0.98, 0.5858], ["Nb", 0.5813, 0.0292, 0.542], ["O", 0.6119, 0.5971, 0.4243], ["O", 0.1206, 0.6373, 0.9742], ["O", 0.138, 0.1444, 0.4256], ["O", 0.7082, 0.8334, 0.8791], ["O", 0.8401, 0.5782, 0.4893], ["O", 0.2539, 0.0966, 0.568], ["Nb", 0.3429, 0.2333, 0.5744], ["O", 0.4963, 0.4228, 0.7759], ["O", 0.3422, 0.2376, 0.4564], ["Ca", 0.5298, 0.0174, 0.9482], ["O", 0.0863, 0.8335, 0.6811], ["O", 0.5155, 0.2359, 0.5637], ["Nb", 0.7449, 0.6937, 0.5997], ["O", 0.26, 0.3464, 0.5986], ["O", 0.6523, 0.3359, 0.6239], ["O", 0.0672, 0.6709, 0.5098], ["O", 0.9388, 0.2898, 0.9666], ["O", 0.4137, 0.9361, 0.4231], ["O", 0.2903, 0.9894, 0.648], ["O", 0.4748, 0.7087, 0.4989], ["O", 0.6939, 0.0912, 0.5088], ["O", 0.7277, 0.0438, 0.8253], ["Ca", 0.9837, 0.3587, 0.8132], ["O", 0.2946, 0.0639, 0.7328], ["Nb", 0.5387, 0.7972, 0.7491], ["Ca", 0.2806, 0.7009, 0.5015], ["O", 0.3838, 0.648, 0.9265], ["O", 0.9537, 0.1674, 0.7975], ["Ca", 0.5933, 0.2194, 0.4757], ["O", 0.2242, 0.8427, 0.4587], ["O", 0.9422, 0.9296, 0.8769], ["O", 0.8148, 0.5942, 0.6332], ["O", 0.0618, 0.3356, 0.7511], ["O", 0.1391, 0.1402, 0.9807], ["O", 0.3688, 0.3762, 0.9755], ["Ca", 0.4093, 0.543, 0.6964], ["Ca", 0.5871, 0.709, 0.9115], ["O", 0.6322, 0.3121, 0.8436], ["O", 0.6386, 0.6816, 0.7684], ["O", 0.1408, 0.4, 0.9386], ["O", 0.8461, 0.2548, 0.7023], ["Ca", 0.7832, 0.0644, 0.8871], ["O", 0.6108, 0.552, 0.8777], ["O", 0.7341, 0.0329, 0.9487], ["Ca", 0.045, 0.6331, 0.6642], ["Ca", 0.3066, 0.178, 0.6797], ["Ca", 0.084, 0.9681, 0.9244], ["O", 0.5752, 0.9225, 0.7162], ["O", 0.2749, 0.835, 0.5519], ["O", 0.5397, 0.2069, 0.9625]]}, "structure_after_r2scan": {"lattice_angstrom": [[11.355, 0.0, 0.0], [0.0, 11.355, 0.0], [0.0, 0.0, 35.514]], "sites_fractional": [["Ga", 0.0211, 0.0264, 0.4012], ["In", 0.2525, 0.2439, 0.4024], ["Ga", 0.9998, 0.5045, 0.3969], ["In", 0.2773, 0.7934, 0.4039], ["Ga", 0.5041, 0.005, 0.3919], ["In", 0.7288, 0.2289, 0.3999], ["Ga", 0.4967, 0.507, 0.3981], ["In", 0.7132, 0.718, 0.4053], ["P", 0.1226, 0.3774, 0.3615], ["P", 0.3833, 0.1327, 0.3573], ["P", 0.1133, 0.8775, 0.3626], ["P", 0.3818, 0.6397, 0.3621], ["P", 0.6101, 0.3718, 0.3608], ["P", 0.889, 0.1326, 0.3607], ["P", 0.6183, 0.8663, 0.3586], ["P", 0.8757, 0.6306, 0.3619], ["Ga", 0.0036, 0.2547, 0.3199], ["In", 0.2477, 0.9991, 0.3197], ["Ga", 0.9976, 0.751, 0.3208], ["In", 0.2536, 0.5054, 0.3208], ["Ga", 0.5006, 0.2522, 0.3183], ["In", 0.7537, 0.9997, 0.3206], ["Ga", 0.5002, 0.7513, 0.3188], ["In", 0.7488, 0.4986, 0.3206], ["P", 0.1144, 0.125, 0.2798], ["P", 0.3856, 0.375, 0.2798], ["P", 0.1144, 0.625, 0.2798], ["P", 0.3856, 0.875, 0.2798], ["P", 0.6144, 0.125, 0.2798], ["P", 0.8856, 0.375, 0.2798], ["P", 0.6144, 0.625, 0.2798], ["P", 0.8856, 0.875, 0.2798], ["Ga", 0.0, 0.0, 0.2398], ["In", 0.25, 0.25, 0.2398], ["Ga", 0.0, 0.5, 0.2398], ["In", 0.25, 0.75, 0.2398], ["Ga", 0.5, 0.0, 0.2398], ["In", 0.75, 0.25, 0.2398], ["Ga", 0.5, 0.5, 0.2398], ["In", 0.75, 0.75, 0.2398], ["P", 0.1144, 0.375, 0.1998], ["P", 0.3856, 0.125, 0.1998], ["P", 0.1144, 0.875, 0.1998], ["P", 0.3856, 0.625, 0.1998], ["P", 0.6144, 0.375, 0.1998], ["P", 0.8856, 0.125, 0.1998], ["P", 0.6144, 0.875, 0.1998], ["P", 0.8856, 0.625, 0.1998], ["Ga", 0.0, 0.25, 0.1599], ["In", 0.25, 0.0, 0.1599], ["Ga", 0.0, 0.75, 0.1599], ["In", 0.25, 0.5, 0.1599], ["Ga", 0.5, 0.25, 0.1599], ["In", 0.75, 0.0, 0.1599], ["Ga", 0.5, 0.75, 0.1599], ["In", 0.75, 0.5, 0.1599], ["P", 0.1144, 0.125, 0.1199], ["P", 0.3856, 0.375, 0.1199], ["P", 0.1144, 0.625, 0.1199], ["P", 0.3856, 0.875, 0.1199], ["P", 0.6144, 0.125, 0.1199], ["P", 0.8856, 0.375, 0.1199], ["P", 0.6144, 0.625, 0.1199], ["P", 0.8856, 0.875, 0.1199], ["Ga", 0.0018, 0.9973, 0.081], ["In", 0.2485, 0.2523, 0.0786], ["Ga", 0.0001, 0.498, 0.0782], ["In", 0.2562, 0.744, 0.0801], ["Ga", 0.5067, 0.9987, 0.0792], ["In", 0.7504, 0.2477, 0.0784], ["Ga", 0.4986, 0.5006, 0.0802], ["In", 0.7534, 0.7456, 0.0788], ["P", 0.1233, 0.387, 0.038], ["P", 0.3849, 0.1177, 0.0393], ["P", 0.1148, 0.8672, 0.0428], ["P", 0.384, 0.6178, 0.039], ["P", 0.6109, 0.3786, 0.0395], ["P", 0.889, 0.1147, 0.0393], ["P", 0.628, 0.8801, 0.0378], ["P", 0.8798, 0.6152, 0.0361], ["Ga", 0.0259, 0.235, 0.0057], ["In", 0.2343, 0.9992, 0.0019], ["Ga", 0.012, 0.7374, 0.0008], ["In", 0.2493, 0.515, 0.9888], ["Ga", 0.469, 0.2737, 0.0029], ["In", 0.806, 0.9513, 0.9954], ["Ga", 0.5101, 0.7413, 0.0043], ["In", 0.7199, 0.5194, 0.9939], ["O", 0.2494, 0.9466, 0.9454], ["O", 0.3954, 0.4228, 0.4292], ["Nb", 0.2431, 0.9009, 0.5917], ["O", 0.6071, 0.758, 0.6249], ["O", 0.3211, 0.7427, 0.6197], ["O", 0.7064, 0.8128, 0.4536], ["Ca", 0.5804, 0.4578, 0.8195], ["Ca", 0.4464, 0.7217, 0.5611], ["Ca", 0.737, 0.9126, 0.6181], ["O", 0.1543, 0.7697, 0.905], ["O", 0.3784, 0.1684, 0.6267], ["O", 0.5052, 0.3898, 0.5011], ["O", 0.6076, 0.5722, 0.5655], ["Ca", 0.6123, 0.5682, 0.4924], ["Nb", 0.8284, 0.7587, 0.8729], ["O", 0.57, 0.1465, 0.7468], ["O", 0.2302, 0.4722, 0.4884], ["Ca", 0.2502, 0.2339, 0.9379], ["O", 0.6105, 0.6521, 0.9751], ["Ca", 0.2024, 0.8242, 0.7128], ["O", 0.5721, 0.4047, 0.7086], ["O", 0.5442, 0.0503, 0.8912], ["Ca", 0.7742, 0.4414, 0.8854], ["O", 0.8426, 0.9203, 0.6728], ["O", 0.4317, 0.83, 0.9687], ["Ca", 0.4759, 0.4213, 0.5771], ["O", 0.8371, 0.7291, 0.8217], ["O", 0.8813, 0.6279, 0.8988], ["Nb", 0.9561, 0.261, 0.7043], ["O", 0.3018, 0.29, 0.5312], ["Nb", 0.905, 0.8196, 0.7151], ["O", 0.4235, 0.9958, 0.5058], ["O", 0.3841, 0.2613, 0.8898], ["O", 0.9784, 0.3963, 0.8722], ["Nb", 0.9944, 0.2861, 0.9131], ["O", 0.8261, 0.7444, 0.5873], ["Ca", 0.0776, 0.5799, 0.9145], ["O", 0.3656, 0.6797, 0.725], ["Ca", 0.1522, 0.4271, 0.5503], ["O", 0.41, 0.0763, 0.8234], ["Nb", 0.304, 0.7841, 0.9274], ["O", 0.3985, 0.4956, 0.6333], ["Ca", 0.0141, 0.7885, 0.4569], ["O", 0.1, 0.5747, 0.5999], ["Ca", 0.4206, 0.0122, 0.7641], ["O", 0.7782, 0.4198, 0.8061], ["Nb", 0.9647, 0.516, 0.4803], ["O", 0.0006, 0.3807, 0.5085], ["O", 0.5922, 0.844, 0.5394], ["Nb", 0.5459, 0.1467, 0.6168], ["Ca", 0.6908, 0.0182, 0.7091], ["O", 0.0757, 0.8911, 0.5959], ["O", 0.3163, 0.5432, 0.5666], ["O", 0.9439, 0.4062, 0.4345], ["O", 0.9496, 0.9716, 0.4439], ["O", 0.056, 0.1362, 0.6878], ["Ca", 0.0217, 0.7249, 0.5668], ["O", 0.7824, 0.883, 0.7456], ["Nb", 0.4931, 0.2936, 0.7367], ["Ca", 0.0799, 0.078, 0.758], ["Ca", 0.5157, 0.8346, 0.4723], ["O", 0.8288, 0.2364, 0.9002], ["Ca", 0.7247, 0.3816, 0.6687], ["O", 0.3524, 0.2818, 0.7106], ["O", 0.6064, 0.093, 0.421], ["O", 0.7003, 0.4224, 0.9455], ["Ca", 0.7427, 0.2322, 0.9598], ["O", 0.8811, 0.658, 0.7202], ["Nb", 0.354, 0.3728, 0.4795], ["Ca", 0.7605, 0.0002, 0.457], ["Ca", 0.2724, 0.0175, 0.466], ["O", 0.0802, 0.1531, 0.9027], ["Ca", 0.4541, 0.8691, 0.6519], ["Ca", 0.9685, 0.2366, 0.4626], ["Nb", 0.2638, 0.5862, 0.6184], ["O", 0.4451, 0.8294, 0.79], ["O", 0.7755, 0.2143, 0.4556], ["O", 0.4112, 0.8051, 0.8896], ["Ca", 0.0347, 0.9621, 0.6511], ["O", 0.9405, 0.8525, 0.9706], ["O", 0.0408, 0.6076, 0.4354], ["Ca", 0.8605, 0.9327, 0.8026], ["O", 0.2, 0.5621, 0.6683], ["Ca", 0.7939, 0.5974, 0.7753], ["Ca", 0.7153, 0.1756, 0.7969], ["Ca", 0.5345, 0.8952, 0.8459], ["Nb", 0.4793, 0.1667, 0.8605], ["O", 0.9372, 0.3938, 0.6754], ["Ca", 0.5049, 0.3913, 0.9259], ["O", 0.0218, 0.8862, 0.7479], ["O", 0.6527, 0.0554, 0.5855], ["O", 0.5808, 0.0334, 0.655], ["O", 0.4214, 0.9408, 0.5879], ["Nb", 0.5439, 0.9964, 0.5424], ["O", 0.6017, 0.5882, 0.4269], ["O", 0.1107, 0.6381, 0.975], ["O", 0.1255, 0.1277, 0.4264], ["O", 0.6737, 0.7957, 0.8841], ["O", 0.8137, 0.5544, 0.4879], ["O", 0.2164, 0.0533, 0.5648], ["Nb", 0.2987, 0.1918, 0.575], ["O", 0.4559, 0.3646, 0.7804], ["O", 0.3299, 0.2191, 0.4578], ["Ca", 0.5295, 0.0087, 0.9537], ["O", 0.0392, 0.7861, 0.6791], ["O", 0.4777, 0.1817, 0.5643], ["Nb", 0.7039, 0.6462, 0.602], ["O", 0.1987, 0.2937, 0.5976], ["O", 0.6121, 0.2904, 0.6251], ["O", 0.0387, 0.6467, 0.5085], ["O", 0.9336, 0.2841, 0.9655], ["O", 0.4019, 0.9217, 0.4232], ["O", 0.2462, 0.9447, 0.6478], ["O", 0.4468, 0.6774, 0.4992], ["O", 0.6544, 0.0577, 0.5083], ["O", 0.6926, 0.006, 0.8261], ["Ca", 0.9487, 0.3187, 0.8121], ["O", 0.2544, 0.0103, 0.7321], ["Nb", 0.4959, 0.7437, 0.7495], ["Ca", 0.2509, 0.6697, 0.4991], ["O", 0.3327, 0.6211, 0.9391], ["O", 0.9154, 0.1248, 0.7964], ["Ca", 0.5856, 0.2074, 0.4771], ["O", 0.2078, 0.8197, 0.4575], ["O", 0.9073, 0.9033, 0.8771], ["O", 0.7683, 0.5463, 0.6364], ["O", 0.0215, 0.295, 0.7503], ["O", 0.1387, 0.1431, 0.9831], ["O", 0.3632, 0.3682, 0.9748], ["Ca", 0.3623, 0.4918, 0.6947], ["Ca", 0.5504, 0.6694, 0.9145], ["O", 0.6006, 0.2611, 0.8431], ["O", 0.5996, 0.6309, 0.7681], ["O", 0.1231, 0.3861, 0.9322], ["O", 0.8013, 0.2095, 0.7061], ["Ca", 0.7573, 0.0493, 0.8866], ["O", 0.5831, 0.5116, 0.879], ["O", 0.7276, 0.0287, 0.9499], ["Ca", 0.0014, 0.5839, 0.6628], ["Ca", 0.2626, 0.1289, 0.6796], ["Ca", 0.0585, 0.9444, 0.9219], ["O", 0.5307, 0.8698, 0.7166], ["O", 0.2402, 0.7913, 0.5524], ["O", 0.538, 0.2081, 0.961]]}, "definitions": "The barrier for holes is the channel's valence edge less the insulator's, and that for electrons is the insulator's conduction edge less the channel's. By our own rule, the glass's valence edge passes over one filled level for every 20 anions, which in oxides usually puts it 0.2 to 0.7 eV under the highest, and with nitrogen can put it further. Its conduction edge passes over up to as many empty levels that are spread over fewer than ten atoms.", "run_times": ["r²SCAN and HSE06 on the channel's crystal in our DFT code (8 atoms): 85 s on 16 vCPUs (Intel Xeon).", "melt, quench and vibrations of the glass with PET-MAD, 6 runs (98 atoms): 1,419 to 2,240 s each on 4 vCPUs (AMD EPYC).", "r²SCAN relaxation of the glass in our DFT code, 6 runs (98 atoms): 132 to 799 s each on 16 vCPUs (AMD EPYC, Intel Xeon).", "levels of the glass in our DFT code, once with HSE06 and twice with dielectric-dependent PBE0, 6 runs (98 atoms): 258 to 812 s each on 16 vCPUs (AMD EPYC, Intel Xeon).", "melt and quench of the insulator on the channel with PET-MAD, 10 runs (232 atoms): 438 to 1,785 s each on 16 vCPUs (AMD EPYC, Intel Xeon).", "r²SCAN relaxation of the stack in our DFT code, 10 runs (232 atoms): 177 to 424 s each on 16 vCPUs (AMD EPYC, Intel Xeon)."]}